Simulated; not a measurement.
{"formula": "TiCr", "space_group": "P6_3/mmc", "property": "relaxed structure and formation energy", "method": {"name": "r²SCAN", "program": "dft", "known_error": "On magnetic metals in our tests, it missed measured formation enthalpies by 0.08 eV per atom and volumes by 2% on average. Its competing phases and elements may have used any of our builds. Put on one zero, their energies agreed within 0.13 meV per atom in nine of ten, but about one magnetic run in fifty ended in another state."}, "notes": ["A learned potential took the relaxation's first steps, and DFT finished it. No distortion of lower symmetry was looked for, except any that an order of spins or orbitals brings, so the crystal may be unstable against one.", "The hull is built from a list of measured and predicted phases of these elements, in the same method. Most of those were relaxed by a learned potential and then loosely by DFT, which in a few left the potential's cell as it was.", "In our tests the cohesive energies of 22 transition metals missed by 0.4 eV per atom on average, and a compound carries its elements' errors in proportion.", "The states at the Fermi level are averaged over about 0.1 eV.", "A label such as Ti1 counts that element's sites, in the structure's order.", "The formation energy is relative to ω-Ti (lower in r²SCAN than its usual form) and antiferromagnetic bcc Cr.", "r²SCAN puts the magnetic metals Cr, Fe and Co too low in energy beside many of their compounds, so one that has been made can seem unstable, most of all where that element is among its competing phases. In our tests, the formation energies of CoSb, Co₂P, Zr₂Co, HfCo₂, FeGe, FeSi and Cr₃Si lay about 0.1 to 0.2 eV per atom above measured ones, but those of Pt's alloys with Cr or Fe (CrPt₃, FePt, FePt₃ and Fe₃Pt) lay about as far below.", "r²SCAN can give a metal moments that are too large, or that the real one lacks, and can choose the wrong order."], "caution": "Some of these results are doubtful; see the notes after them.", "values": {"formation_energy_eV_per_atom": 0.159, "energy_above_hull_meV_per_atom": 159, "cohesive_energy_eV_per_atom": 3.93, "band_gap_eV": 0.0, "states_at_fermi_level_per_eV_per_atom": 0.4, "unenhanced_sommerfeld_coefficient_mJ_per_K2_per_mol_of_atoms": 0.95, "density_g_per_cm3": 5.48, "volume_Å3_per_atom": 15.13, "magnetic_order": "antiferromagnetic", "kind_of_order_is_decided_in_this_method": true, "net_moment_μB_per_formula_unit": 0.0, "dimensions_of_bonding": 3, "is_polar": false, "nearest_neighbours_Å": {"Cr–Cr": 2.41, "Ti–Cr": 2.55}, "neighbours": {"Ti1": "6 Cr at 2.55 Å and 6 Ti at 2.97 Å [icosahedron]", "Ti2": "9 Cr (3 at 2.90 and 6 at 2.96 Å) and 7 Ti (3 at 2.97, 1 at 3.06 and 3 at 3.10 Å)", "Cr": "4 Cr (2 at 2.41 and 2 at 2.66 Å) and 8 Ti (2 at 2.55, 2 at 2.90 and 4 at 2.96 Å) [icosahedron]"}, "lowest_mixture_of_other_formulas": [{"formula": "Cr", "share_of_atoms": 0.5}, {"formula": "Ti", "share_of_atoms": 0.5}], "energy_above_that_mixture_meV_per_atom": 159}, "structure": {"cell": {"a": 5.07, "c": 8.153}, "sites": [["Ti", "2a", 0, 0, 0], ["Ti", "4f", "1/3", "2/3", 0.0624], ["Cr", "6h", 0.8249, 0.6498, 0.25]], "relaxed_in": "r²SCAN", "before_relaxation": {"source": "a calculated one from the Open Quantum Materials Database", "space_group": "P6_3/mmc", "cell": {"a": 4.862, "c": 8.225}, "sites": [["Ti", "2a", 0, 0, 0], ["Ti", "4f", "1/3", "2/3", 0.0652], ["Cr", "6h", 0.8263, 0.6526, 0.25]]}}, "notes_on_the_results": {"notes": ["Another structure of this formula, one from the Materials Project in space group Cmmm, lies 4 meV per atom below the crystal, which counts as a tie, and has nearly the same volume.", "A non-collinear magnetic order, of which none was calculated, is likely to be lower.", "In its magnetic order, a distortion strains the crystal by up to 0.7% and shifts atoms by up to 0.07 Å, which is averaged out in the structure that is given."]}, "run_times": {"relaxation_and_ground_state": ["The learned potential PET-OMat, first guess at the structure, which DFT may not use (12 atoms): 9 s on 4 vCPUs (AMD EPYC).", "r²SCAN single point, 16 runs (12 atoms): from 10 s (320 k-points, light settings) to 1.8 min (245 k-points, spin-polarised, light settings) on 4 vCPUs (Intel Xeon), summing to 12 min.", "r²SCAN single point, 13 runs (spin-polarised): from 10 s (12 atoms, 245 k-points, light settings) to 2.5 min (24 atoms, 160 k-points, light settings) on 16 vCPUs (Intel Xeon), summing to 13 min.", "r²SCAN relaxation, 6 runs (12 atoms, 320 k-points): from 11 s (7 steps) to 2.1 min (spin-polarised, 14 steps) on 16 vCPUs (Intel Xeon), summing to 5.0 min.", "r²SCAN single point, 5 runs (12 atoms, spin-polarised): from 38 s (192 k-points, light settings) to 6.0 min (240 k-points, light settings) on 4 vCPUs (Intel Xeon), summing to 14 min.", "r²SCAN single point (24 atoms, 120 k-points, spin-polarised, light settings): 72 s on 16 vCPUs (Intel Xeon).", "r²SCAN single point with band energies (12 atoms, 500 k-points, bands at 219 k-points, spin-polarised): 78 s on 16 vCPUs (Intel Xeon).", "Together these used 7.2 vCPU-hours."]}}